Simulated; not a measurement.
{"formula": "Ni3Zn5", "space_group": "I4/mmm", "property": "Bader charges", "method": {"name": "r²SCAN, with Bader's analysis of the density", "program": "our DFT code", "known_error": "In our tests on over 100 crystals, our DFT code's and VASP's mean charges of an element differed by 0.01 e in the median, and by about 0.3 e at most, in perchlorates, where our DFT code's match a calculation with all the electrons."}, "notes": ["A Bader charge is not an oxidation state: in a salt it's usually smaller, and in an alloy it also counts how the atoms share the space.", "Our own script averages the atoms' charges, and gives any maximum of the density on a bond between two like atoms of a non-metal or metalloid to those atoms.", "Electrons between the atoms, as in an electride, count as an atom's unless the density has a maximum there."], "values": {"mean_charges_e": {"Ni": -0.26, "Zn": 0.16}, "mean_basin_volumes_Å3": {"Ni": 12.4, "Zn": 11.9}}, "structure": {"cell": {"a": 3.707, "c": 14.089}, "sites": [["Ni", "2a", 0, 0, 0], ["Ni", "4e", 0, 0, 0.2481], ["Zn", "2b", 0, 0, 0.5], ["Zn", "8g", 0, 0.5, 0.1314]], "relaxed_in": "r²SCAN", "starting_structure": "a calculated one from the Alexandria database"}, "ground_state": {"method": "r²SCAN", "program": "our DFT code", "energy_above_hull_meV_per_atom": 23, "magnetic_order": "none"}, "run_times": {"this_property": ["Our DFT code, r²SCAN single point with Bader charges (8 atoms, 1,125 k-points): 30 s on 4 vCPUs (AMD EPYC)."]}}